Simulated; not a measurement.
{"material": "amorphous C₆₇H₃₃ at 2.654 g/cm³", "family": "covalent amorphous films", "design": {"base": "C", "second": "H", "second_percent": 33, "third": null, "third_percent": 0, "fourth": null, "fourth_percent": 0, "packing": 98}, "nominal_atomic_percent": {"C": 67.0, "H": 33.0}, "method": "One cell of this glass, which learned potentials quenched from the melt and DFT then relaxed. One cell's values scatter about the glass's. Springs hindered gas molecules from forming while it was hot, and where there is Si they also hinder any O from bonding to C or H. The density is an input. So fast a quench leaves far more dangling bonds than a real film has, and the composition may really crystallise or unmix. VASP then calculated the cells in r²SCAN+rVV10 at one k-point, without spin. A cell counts as relaxed if no force is over 0.15 eV/Å. A learned potential proposes how the ions follow a strain or a field, and directions in which it slides are pinned. That can leave one cell's modulus a fifth too high. The moduli are Voigt's averages, an upper bound. Neighbours are counted within 0.4 Å of the sum of their covalent radii but not across four-membered rings, and their means are over the atoms other than hydrogen. The mean bond length averages each kind of bond's median, and leaves out bonds to hydrogen. The formation energy is from the elements' crystals and molecules, whose runs had their own cutoff and k-meshes, with no correction. The electrons' responses are plain r²SCAN's. The spectrum is of independent electrons on a finer mesh, with the empty bands raised by HSE06's shift. The index is at 633 nm, from ε∞ in a finite field, with that spectrum's dispersion. A defect's absorption can pull a cell's index below √ε∞.", "check_against_measurements": {"summary": "Against measurements on deposited films, at their measured densities, this method's mean error, and its root-mean-square error in a change, were: Young's modulus 15% high and 31% (9 cases, and 4 with no value); index 31% high and 76% (10 cases, and 7 with no value); dielectric constant κ 4% low and 23% (13 cases, and 1 with no value). Over amorphous materials of all sorts, they were 1% high and 2% for 50 bond lengths, and 1% high and 13% for 53 coordination numbers. The index did no better than predicting no change. No formation energy or thermal conductivity was compared.", "properties": {"Young's modulus": {"bar": "missed, with an error in a change of 31%, against a bar of 22% and 143% for predicting no change", "least_change_taken_as_resolved": "37%"}, "dielectric constant κ": {"bar": "missed, with an error in a change of 23%, against a bar of 15% and 40% for predicting no change", "least_change_taken_as_resolved": "27%"}, "mean bond length": {"bar": "missed, with an error in a change of 2.7% among films, against a bar of 2% and 22% for predicting no change", "least_change_taken_as_resolved": "4%"}, "mean coordination number": {"bar": "missed, with an error in a change of 13% (15% among films), against a bar of 10% and 69% for predicting no change", "least_change_taken_as_resolved": "17%"}}, "failed": {"refractive index": "an error in a change of 76%, against a bar of 3.5% and 18% for predicting no change"}}, "atoms_in_the_cell": {"C": 86, "H": 42}, "density_g_per_cm3": 2.654, "youngs_modulus_gpa": 485.772, "mean_coordination": 3.721, "mean_bond_length_angstrom": 1.518, "formation_energy_ev_per_atom": 0.347, "pressure_gpa": 23.044, "bulk_modulus_gpa": 293.637, "shear_modulus_gpa": 198.391, "hse06_gap_between_levels_at_gamma_ev": 0.458, "failures": ["It gave no response to a field. Its ε∞ was very uneven or far too large, as a level in the gap can make it, and is left out."], "structure_from_the_learned_potential": {"cubic_cell_side_angstrom": 8.762, "positions_angstrom": {"C": [[4.989, 0.57, 7.747], [5.763, 8.397, 8.429], [4.511, 5.409, 8.575], [1.518, 2.545, 6.052], [0.241, 7.943, 2.739], [4.633, 6.403, 4.485], [3.287, 6.019, 6.487], [8.187, 6.905, 7.443], [2.569, 4.711, 6.848], [2.831, 5.333, 1.813], [2.159, 4.546, 8.267], [7.964, 2.994, 5.245], [5.164, 7.694, 0.811], [4.427, 1.527, 8.571], [1.774, 0.643, 7.735], [4.995, 3.655, 2.398], [8.337, 0.35, 2.056], [6.815, 5.908, 0.299], [4.664, 1.577, 1.124], [6.279, 3.64, 6.666], [2.079, 4.07, 2.118], [0.693, 4.926, 8.44], [2.162, 8.43, 6.564], [6.26, 3.379, 3.195], [4.661, 7.245, 3.367], [3.045, 7.338, 7.25], [5.285, 0.762, 6.389], [7.108, 8.624, 8.699], [7.424, 8.712, 5.462], [7.893, 1.427, 3.077], [7.213, 2.588, 0.993], [5.861, 6.559, 6.787], [1.432, 2.156, 7.55], [0.8, 8.725, 8.657], [3.442, 7.556, 2.508], [7.212, 8.622, 1.326], [2.305, 6.566, 2.585], [0.466, 1.004, 1.012], [2.628, 1.898, 5.329], [5.982, 6.686, 5.314], [1.983, 6.3, 4.098], [3.043, 5.543, 0.291], [1.69, 1.568, 1.747], [2.462, 3.052, 8.538], [3.695, 7.82, 1.013], [7.993, 4.318, 4.682], [3.769, 2.642, 7.96], [3.284, 5.992, 4.959], [0.663, 6.364, 8.035], [6.681, 1.107, 6.152], [8.267, 8.413, 7.919], [6.771, 4.729, 3.897], [2.515, 2.836, 1.334], [0.928, 7.845, 5.842], [0.325, 2.202, 5.242], [8.421, 2.089, 0.368], [5.429, 6.214, 0.69], [5.235, 4.538, 6.077], [7.039, 5.977, 7.541], [5.761, 2.579, 4.381], [0.12, 2.631, 8.014], [6.675, 2.507, 5.578], [6.856, 7.648, 4.49], [2.985, 0.41, 5.487], [4.706, 5.643, 7.027], [8.356, 8.034, 6.477], [7.534, 5.794, 3.083], [2.783, 7.043, 0.018], [7.426, 2.746, 2.45], [2.608, 1.939, 3.887], [1.317, 7.332, 0.327], [1.643, 4.057, 5.898], [4.46, 0.678, 5.334], [5.868, 7.894, 3.266], [4.011, 2.506, 1.984], [7.371, 4.509, 7.229], [8.503, 4.021, 7.728], [0.319, 1.729, 3.907], [4.847, 1.424, 4.159], [8.214, 7.021, 3.837], [5.737, 5.314, 4.828], [3.829, 1.818, 3.294], [0.83, 7.046, 4.749], [1.472, 1.751, 3.186], [1.034, 7.002, 1.829], [6.097, 8.164, 1.926]], "H": [[4.874, 4.424, 0.044], [1.004, 4.19, 2.07], [2.699, 0.67, 8.287], [5.269, 0.882, 1.658], [0.101, 4.361, 4.046], [6.91, 3.505, 0.525], [1.509, 5.332, 4.014], [8.2, 0.414, 4.903], [2.675, 8.686, 4.574], [5.281, 5.859, 1.703], [3.112, 8.513, 2.921], [8.232, 5.219, 2.5], [8.144, 5.118, 5.407], [6.893, 6.275, 2.39], [0.393, 4.803, 0.71], [7.052, 1.03, 3.613], [1.958, 4.134, 4.876], [3.999, 7.84, 7.212], [6.388, 1.917, 0.804], [4.466, 3.438, 8.026], [3.706, 2.391, 6.93], [4.96, 3.244, 4.662], [3.421, 0.075, 0.869], [1.338, 6.375, 7.197], [5.903, 3.057, 7.497], [3.518, 2.464, 5.557], [7.192, 1.26, 7.091], [3.805, 5.238, 2.226], [4.401, 3.923, 5.792], [2.404, 0.759, 1.691], [1.001, 8.429, 3.341], [4.455, 4.27, 3.104], [0.466, 6.096, 1.762], [7.515, 6.577, 0.767], [3.403, 4.053, 6.802], [8.274, 3.417, 2.531], [7.069, 4.934, 0.676], [2.278, 3.861, 3.159], [5.259, 4.219, 1.536], [5.748, 7.538, 7.328], [0.698, 4.534, 5.983], [3.359, 4.928, 4.741]]}}, "structure_relaxed_by_dft": {"cubic_cell_side_angstrom": 8.762, "positions_angstrom": {"C": [[5.008, 0.592, 7.735], [5.775, 8.472, 8.494], [4.532, 5.416, 8.573], [1.511, 2.567, 6.046], [0.253, 7.939, 2.752], [4.646, 6.378, 4.497], [3.293, 6.016, 6.488], [8.205, 6.913, 7.453], [2.56, 4.72, 6.849], [2.843, 5.339, 1.814], [2.168, 4.545, 8.274], [7.969, 3.02, 5.26], [5.165, 7.741, 0.841], [4.41, 1.53, 8.553], [1.773, 0.643, 7.74], [4.974, 3.661, 2.395], [8.344, 0.345, 2.069], [6.815, 5.924, 0.304], [4.631, 1.58, 1.115], [6.304, 3.626, 6.649], [2.097, 4.081, 2.141], [0.7, 4.924, 8.462], [2.167, 8.431, 6.57], [6.255, 3.379, 3.181], [4.661, 7.237, 3.373], [3.053, 7.34, 7.254], [5.306, 0.764, 6.376], [7.12, 8.59, 8.715], [7.435, 8.678, 5.434], [7.868, 1.417, 3.079], [7.199, 2.58, 0.981], [5.867, 6.567, 6.778], [1.434, 2.163, 7.56], [0.803, 8.723, 8.664], [3.442, 7.558, 2.515], [7.224, 8.583, 1.352], [2.315, 6.569, 2.588], [0.456, 0.998, 1.014], [2.624, 1.919, 5.321], [5.991, 6.646, 5.301], [1.994, 6.295, 4.089], [3.061, 5.544, 0.295], [1.661, 1.581, 1.762], [2.456, 3.053, 8.543], [3.692, 7.83, 1.028], [8.003, 4.361, 4.725], [3.759, 2.649, 7.947], [3.29, 5.977, 4.962], [0.675, 6.358, 8.05], [6.707, 1.085, 6.103], [8.279, 8.398, 7.912], [6.78, 4.709, 3.887], [2.507, 2.843, 1.344], [0.938, 7.835, 5.839], [0.309, 2.189, 5.29], [8.402, 2.07, 0.357], [5.435, 6.256, 0.685], [5.243, 4.517, 6.072], [7.046, 5.979, 7.55], [5.736, 2.574, 4.349], [0.121, 2.63, 8.021], [6.683, 2.473, 5.489], [6.859, 7.613, 4.487], [2.985, 0.434, 5.5], [4.717, 5.631, 7.019], [8.371, 8.034, 6.463], [7.548, 5.775, 3.08], [2.794, 7.044, 0.028], [7.418, 2.739, 2.44], [2.579, 1.911, 3.877], [1.33, 7.327, 0.339], [1.616, 4.081, 5.91], [4.461, 0.702, 5.34], [5.865, 7.892, 3.284], [3.991, 2.517, 1.977], [7.382, 4.51, 7.237], [8.51, 4.023, 7.749], [0.273, 1.707, 3.955], [4.832, 1.398, 4.129], [8.221, 7.003, 3.834], [5.73, 5.291, 4.806], [3.798, 1.763, 3.268], [0.839, 7.035, 4.745], [1.424, 1.769, 3.206], [1.044, 7.002, 1.837], [6.1, 8.17, 1.957]], "H": [[4.921, 4.437, 0.05], [1.019, 4.215, 2.158], [2.706, 0.671, 8.28], [5.25, 0.893, 1.648], [0.108, 4.392, 4.074], [6.901, 3.499, 0.505], [1.519, 5.324, 4.011], [8.201, 0.346, 4.842], [2.689, 8.691, 4.587], [5.265, 5.899, 1.701], [3.13, 8.529, 2.933], [8.242, 5.193, 2.49], [8.106, 5.205, 5.409], [6.909, 6.279, 2.388], [0.407, 4.811, 0.741], [7.013, 1.011, 3.588], [1.922, 4.174, 4.884], [4.014, 7.827, 7.226], [6.374, 1.916, 0.795], [4.452, 3.452, 7.987], [3.669, 2.396, 6.922], [4.945, 3.237, 4.649], [3.414, 0.087, 0.881], [1.347, 6.368, 7.212], [5.928, 2.995, 7.451], [3.505, 2.507, 5.521], [7.225, 1.256, 7.036], [3.82, 5.25, 2.228], [4.413, 3.893, 5.801], [2.39, 0.779, 1.726], [1.015, 8.427, 3.356], [4.442, 4.262, 3.127], [0.479, 6.091, 1.775], [7.531, 6.567, 0.783], [3.381, 4.057, 6.772], [8.275, 3.405, 2.52], [7.035, 4.944, 0.692], [2.35, 3.858, 3.173], [5.232, 4.244, 1.539], [5.715, 7.547, 7.191], [0.669, 4.554, 6.015], [3.341, 4.906, 4.759]]}}, "run_times": ["melt and quenches on learned NEPs in LAMMPS, and an anneal on PET-MAD-S 1.6, 6 runs (128 to 132 atoms): 4,743 to 6,124 s each on 4 vCPUs (Intel Xeon).", "r²SCAN+rVV10 relaxation in VASP, 6 runs (128 to 132 atoms): 309 to 1,400 s each on 16 vCPUs (AMD EPYC, Intel Xeon).", "r²SCAN response to a field in VASP, with no result, 2 runs: 52 to 75 s each on 16 vCPUs (AMD EPYC, Intel Xeon).", "r²SCAN+rVV10 elastic constants in VASP, 6 runs (128 to 132 atoms): 468 to 2,536 s each on 16 vCPUs (AMD EPYC, Intel Xeon).", "HSE06 levels in VASP, 4 runs (128 to 132 atoms): 53 to 348 s each on 16 vCPUs (AMD EPYC, Intel Xeon).", "r²SCAN optical spectrum in VASP, 4 runs (128 to 132 atoms): 260 to 953 s each on 16 vCPUs (AMD EPYC, Intel Xeon).", "r²SCAN response to a field in VASP, 2 runs (128 to 132 atoms): 627 to 1,078 s each on 16 vCPUs (AMD EPYC, Intel Xeon).", "r²SCAN+rVV10 force constants in VASP, 2 runs (128 to 132 atoms): 474 to 501 s each on 16 vCPUs (AMD EPYC, Intel Xeon)."]}